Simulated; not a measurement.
{"formula": "NdYbSe3", "space_group": "Cmcm", "property": "electric field gradients and quadrupole couplings", "method": {"name": "r²SCAN+rVV10", "program": "our DFT code", "known_error": "In our tests on 74 crystals, none a known magnet or with a U, 83 quadrupole couplings lay typically 10% from the measured ones, but small ones can be far off, and in four salts with nearly degenerate d orbitals Fe's Mössbauer splittings were mostly 1.6 to 3 times too large."}, "notes": ["The gradients are for atoms at rest. Vzz is the tensor's principal value of largest size. A site's number counts its element's sites in the structure's order.", "Spin–orbit coupling is left out, which can move the gradients at and beside Yb. In our tests it moved some heavy elements' by next to nothing, and Bi's in Bi₂Se₃ by over half.", "The gradients are those of the magnetic state, whose order, uneven filling of the orbitals or slight distortion can give a site a gradient or an asymmetry that the structure's symmetry forbids. Where it makes a site's atoms differ, the largest is given.", "In our tests on five metals of lanthanides with 4f in the core, each relaxed in both codes, our DFT code's and VASP's gradients at atoms other than the lanthanide and Pt differed by up to a quarter, and small ones and their asymmetries by more.", "The remaining notes are on the crystal's structure and ground state.", "Nd is calculated as trivalent, with its 4f electrons held in the core, so their moment and levels are left out. Its PAW file is pslibrary's, regenerated with an added f projector that was set by agreement with VASP.", "r²SCAN binds trivalent Yb too weakly, by about 0.6 eV for each Yb atom beyond its usual error, and divalent YbCl₂ by 0.4, in our tests against measurement. It also puts Yb's filled 4f levels too high, which narrows the gap of a compound of divalent Yb or closes it.", "r²SCAN+rVV10 can give a metal moments that are too large, or that the real one lacks, and can choose the wrong order."], "caution": "Some of these results are doubtful; see the notes after them.", "values": {"sites": {"Nd": {"Vzz_1e21_V_per_m2": null}, "Yb": {"Vzz_1e21_V_per_m2": null}, "Se1": {"Vzz_1e21_V_per_m2": 3.38, "asymmetry": 0.81, "Vzz_axis": "along b"}, "Se2": {"Vzz_1e21_V_per_m2": 2.89, "asymmetry": 0.1, "Vzz_axis": "at 84° to its shortest bond (to Yb)"}}}, "structure": {"cell": {"a": 4.029, "b": 13.077, "c": 9.916}, "sites": [["Nd", "4c", 0, 0.2517, 0.25], ["Yb", "4a", 0, 0, 0], ["Se", "4c", 0, 0.9129, 0.25], ["Se", "8f", 0, 0.355, 0.5657]], "relaxed_in": "r²SCAN+rVV10", "starting_structure": "a measured one from the Crystallography Open Database"}, "ground_state": {"method": "r²SCAN+rVV10", "program": "our DFT code", "energy_above_hull_meV_per_atom": 35, "magnetic_order_without_the_4f_moments_of_Nd": "antiferromagnetic"}, "notes_on_the_results": {"notes": ["In 10²¹ V/m², Vzz comes out as −8.21 (asymmetry 0.68) at Nd. That isn't given as a value, since the 4f electrons are frozen as a round shell, which leaves out their own gradient.", "In 10²¹ V/m², Vzz comes out as +4.25 (asymmetry 0.09) at Yb. That isn't given as a value, since the f shell may be partly filled, and this calculation can't be relied on for which of its orbitals are filled.", "By Löwdin's projections, Se1's p orbital along the axis of Vzz holds 1.51 electrons, and the two across it 1.56 each on average; Se2's p orbital along the axis of Vzz holds 1.53 electrons, and the two across it 1.56 each on average. These counts move charge from anions to cations, so they compare only between sites with like neighbours, and to about 0.03 electron. In our tests an imbalance of under 0.2 electron followed the gradient poorly.", "Where the asymmetry is near 1, Vzz's sign and axis say little.", "The remaining notes are on the crystal's structure and ground state.", "Two compounds that might be among its lowest competing phases, NdYb₃Se₆ (structure by analogy, space group P2_1/m, with 20 atoms in its primitive cell) and Nd₄Yb₁₁Se₂₂ (structure by analogy, space group C2/m, with 37 atoms in its primitive cell), went uncalculated, so the energy above the hull may be too low.", "With an open 4f shell on Yb, the crystal may really have a gap: in our tests r²SCAN left none in NaYbS₂, to which HSE06 gave 2.2 eV."]}, "run_times": {"this_property": ["Our DFT code, r²SCAN+rVV10 single point with electric field gradients, 2 runs (20 atoms, spin-polarised): 4.5 min (180 k-points) and 7.0 min (392 k-points) on 16 vCPUs (AMD EPYC).", "Our DFT code, r²SCAN+rVV10 single point (20 atoms, 200 k-points, spin-polarised): 4.8 min on 16 vCPUs (AMD EPYC).", "Together these used 4.4 vCPU-hours."]}}